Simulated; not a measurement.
{"defect": "N in place of Si", "passivant": "H", "place": "4.2 Å into the Si from interface 1, Si(001) under nitrided SiO₂", "stack": "nitrided SiO₂ on Si(001)", "series": ["H beside N on the Si site of Si in a stack of nitrided SiO₂ on Si(001), by its depth at interface 1, Si(001) under nitrided SiO₂"], "model": "The clean cell has 262 atoms and is 12.2 × 12.2 Å in the plane. It repeats 18 Å of Si and 12 Å of amorphous SiO₂, with no vacuum. In the plane the Si has r²SCAN's lattice constant (a = 5.444 Å). The film is one small, fully bonded network of about 2.3 g/cm³, which stands in for the glass. It has six N atoms near interface 1 and three near interface 2, but its band edges and permittivity are taken as the pure oxide's. The channel's atoms with one, two and three bonds to O or N number 4, 4 and 2 at interface 1, and 4, 6 and 1 at interface 2. The cell is one of 48 networks that were annealed by switching bonds under a model of springs, with five H atoms on chosen sorts of site. The learned potential PET-MAD relaxed the lowest, and r²SCAN chose among eight for a low energy, a clean gap, a small field in the channel and a usual density. The cell was aged until 47 anneals and pushes with PET-MAD proposed nothing that r²SCAN put 0.01 eV lower. r²SCAN then relaxed its atoms and its period. A real interface has many local structures, and this is only one.", "method": "Plane-wave PAW DFT in our DFT code, with waves that fade out about a cutoff of 510 eV and end at 561, the one k-point (¼, ¼, ¼) and 0.01 eV of Gaussian smearing. The meta-GGA r²SCAN and the screened hybrid HSE06 each relaxed all the atoms, at a fixed lattice. The learned potential PET-MAD, which knows no charge, relaxed 48 starts of the bare defect and 80 with the passivant, and proposed their forms. Rough neutral single points, and then the relaxed states' orbitals, suggested which charges could be stable with the Fermi level between about -0.3 and 1.4 eV on HSE06's scale below. No charge past ±4 was tried, nor past ±2 in a cell that differs from the clean one only by an O atom or an added H. r²SCAN relaxed the likeliest forms, and any that were built by rule, with the charge +1, 0 or −1 when bare and +2, +1, 0, −1 or −2 with the passivant. In each charge that the bare defect or the passivated one held, it also relaxed any new form among the lowest two that another learned potential found from those forms and 32 or more distortions. For the bare and the passivated defect that search had two rounds, whose starts and forms are counted together, repeats included. The second had more and other distortions, and handed up to twice as many forms to r²SCAN. HSE06 relaxed the lowest of them, and further starts. Each charge's lowest state was then solved again with a free spin and a search for lower electronic states. A charge counts only if it stays at the defect, and its periodic images are removed by this study's own solution of Komsa and Pasquarello's model for layered dielectrics. The single points are only of the charges that HSE06 holds. So small a cell can't show a shallow level. A layer's band edges are calculated apart, in the same functional on a k-mesh, and lined up by the potential at its inner atoms. They are the bulk material's, and lack a thin layer's confinement, though a monolayer's are those of the lone sheet. A crystal's have r²SCAN's shift from spin–orbit coupling, which nothing else has, and a glass's lie in the tails of its bands. No energy has vibrations or temperature.", "known_errors": "Against 10 measured activation energies of H₂'s reaction with dangling bonds and of the H's loss, with zero-point terms, HSE06 was 0.35 eV off on average (16% of their size). That missed our marks, but beat predicting no change between like cases. The others' mean misses were: HISS 0.36 eV (17%), r²SCAN 0.39 eV (18%). At the Si and Ge of a channel, its barriers counted from H₂ in the gas were on average 0.33 eV too low (21%), and its energies to free an H atom 0.48 eV too high (18%). Some of the measured barriers count from H₂ dissolved in the oxide, which could move that first error by 0.1 eV (6%) either way. Those are all in Si, SiGe, SiC or SiO₂, and no other material's, passivant's or step's energy was checked. r²SCAN's anharmonic X–H stretches were on average 2.6% from 12 measured ones, some of them on free surfaces. That failed our check, as it did no better between like cases than predicting no change. Against 10 measured levels of dangling bonds at Si and SiC under SiO₂, HSE06 was 0.58 eV off on average (28% of the gap). That failed our check, as it did no better between like cases than predicting no change. On Si its +1/0 levels were on average 0.31 eV too low (28%), and its 0/−1 levels 0.13 eV too high (12%). On SiC those of a C adatom over a second-layer C, which may not be the measured centre, were 2.01 eV too high (62%). Against 46 measured levels of main-group defects in bulk crystals, placed in the middle of such stacks' channels, HSE06 gave a value for 43, and was 0.13 eV off on average (7% of the gap). That missed our marks, but beat predicting no change between like cases. Against 24 measured levels of transition metals placed likewise, HSE06 was 0.18 eV off on average (13% of the gap). That passed our check. Against 9 measured levels in insulators, which are less surely assigned, HSE06 gave a value for 7, and was 0.54 eV off on average (8% of the insulator's calculated gap), mostly too low. That missed our marks, but beat predicting no change between like cases. Against 36 measured valence offsets at insulators, HSE06 was 0.73 eV off on average (36% of their size), mostly too low. That missed our marks, but beat predicting no change between like cases. HSE06's isotropic hyperfine couplings were a median of 22% from 9 measured ones. That missed our marks, but beat predicting no change between like cases. A 4×4 k-mesh moved r²SCAN's formation energies of seven defects by up to 0.03 eV (about 1%) in a stack on Si that is 12 Å wide, and a Si vacancy's by 0.18 eV (about 5%) in one of 11 Å. The search for forms had one round unless the method says two, and it can miss a lower one, above all in a glass. After one round, a harder search put some charge over 0.1 eV lower in r²SCAN in 18 of 70 random defects, by 0.55 eV on average (19% of those formation energies) and up to 1.3. After two, a third round did so in 8 of 50 others, by 0.47 eV on average (23% of those formation energies) and up to 1.0. A state with fewer than two unpaired electrons had our DFT code's light search for lower electronic states, and its standard one lowered none of 180 such states. In 139 defects, VASP's r²SCAN levels on the same structures differed by 0.02 eV on average (0.8% of the first layer's HSE06 gap). In 73 cases drawn at random, a wider search from another seed found a passivated form over 0.1 eV lower in r²SCAN for 21, by up to 3.44 eV (74% of its binding energy). In 69 cases, VASP's r²SCAN binding energy on the same structures differed by 0.03 eV on average (0.5%).", "notes": ["The lone interstitial: In HSE06's charge +1 it brings the new bonds Si70–H263 and Si72–H263. In HSE06's charge −1 it brings the new bond Si72–H263.", "Bare: In charge +1 the atoms ended in different forms in HSE06 and r²SCAN, so part of their difference is one of structure.", "With the passivant: None of the other charges that were tried gave HSE06 a deep level in that range. This cell can't show a shallow level."], "conventions": "Edges, levels and orbitals count from each functional's own valence edge of Si, where that layer comes nearest to the bare defect, though a lone interstitial inside that layer counts from the edge at its own place. A built-in field makes that edge vary with depth, which moves any energy that changes the charge. A binding energy is what it takes to remove the passivant, and a reaction energy is negative where passivation gives energy off. An energy at an edge or at mid-gap has the Fermi level there in Si, and each defect in its lowest held charge. Atoms keep their numbers in the clean stack, added ones follow those, and z runs across the layers. Each near atom is at its periodic image nearest the defect, so a bond may cross the cell's edge. An IAO charge is an atom's charge in our DFT code's intrinsic atomic orbitals.", "band_edges_eV": {"HSE06": {"Si": {"valence": 0.0, "conduction": 1.13}, "amorphous SiO₂": {"valence": -3.82, "conduction": 3.66}}, "HISS": {"Si": {"valence": 0.0, "conduction": 1.41}, "amorphous SiO₂": {"valence": -4.31, "conduction": 4.23}}, "TASK": {"Si": {"valence": 0.0, "conduction": 1.0}, "amorphous SiO₂": {"valence": -3.62, "conduction": 4.87}}, "r²SCAN": {"Si": {"valence": 0.0, "conduction": 0.76}, "amorphous SiO₂": {"valence": -3.22, "conduction": 3.14}}, "G₀W₀ from HSE06, in the bulk crystal, on HSE06's scale, with no like correction to the defect's levels": {"known_error": "G₀W₀'s edges aren't shown to be better than the hybrids'. It has no vertex terms or vibrations, its gap of Si is 1.41 eV, or 26% over the 1.12 measured at room temperature, and a start from r²SCAN made seven crystals' gaps 6 to 15% narrower.", "Si": {"valence": -0.55, "conduction": 0.86}}}, "binding_energy_eV": {"against a free H atom": {"with both in charge 0": {"HSE06": 3.19, "HISS": 3.26, "r²SCAN": 3.19}, "at the valence edge": {"HSE06": 3.13, "HISS": 3.21, "r²SCAN": 3.19}, "at mid-gap": {"HSE06": 3.19, "HISS": 3.26, "r²SCAN": 3.19}, "at the conduction edge": {"HSE06": 2.99, "HISS": 3.1, "r²SCAN": 3.12}}, "against interstitial H, as found at one place 8.6 Å into the Si": {"at the valence edge, where HSE06 gives that the charge +1": {"HSE06": 1.73, "r²SCAN": 1.92}, "at mid-gap, where HSE06 gives that the charge +1": {"HSE06": 2.35, "r²SCAN": 2.3}, "at the conduction edge, where HSE06 gives that the charge −1": {"HSE06": 2.05, "r²SCAN": 2.23}}}, "reaction_energy_at_mid-gap_eV": {"exchanging atoms with H₂ molecules": {"HSE06": -0.92, "HISS": -0.99, "r²SCAN": -0.85}}, "effect on the gap of Si": {"bare, it has a deep level in the gap; with the passivant, it is neutral across the gap": ["HSE06", "HISS", "r²SCAN"]}, "lowest_held_charges_as_the_Fermi_level_rises_through_that_gap": {"bare": {"HSE06": ["+1", "0", "−1"], "HISS": ["+1", "0", "−1"], "TASK": ["0", "−1"], "r²SCAN": ["0", "−1"]}, "passivated": {"HSE06": ["0"], "HISS": ["0"], "r²SCAN": ["0"]}}, "charge_transition_levels_eV": {"bare": {"+1/0": {"HSE06": 0.06, "HISS": 0.05, "TASK": -0.23, "r²SCAN": -0.18}, "0/−1": {"HSE06": 0.92, "HISS": 1.26, "TASK": 0.8, "r²SCAN": 0.69}}, "passivated": "No deep level was found."}, "agreement_of_the_functionals": {"spread_of_the_binding_energy_at_mid-gap": "0.07 eV, or 2% of HSE06's binding energy", "all_give_the_reaction_with_the_elements_one_sign": true, "all_give_one_effect_on_the_gap": true}, "bare_at_mid-gap_in_HSE06": [{"charge": "0", "net_spin_moment_mu_B": 1, "atoms": [{"atom": "N263", "bonds_angstrom": {"Si91": 1.821, "Si114": 1.825, "Si94": 1.836}, "bond_angles_degrees": [115.5, 117.7, 121.6], "iao_charge": -0.96}, {"atom": "Si111", "bonds_angstrom": {"Si101": 2.327, "Si122": 2.341, "Si130": 2.362}, "bond_angles_degrees": [109.6, 114.3, 123.0], "iao_charge": -0.07, "iao_charge_in_the_clean_stack": -0.05}], "new_bonds_angstrom": {"Si91–N263": 1.82, "Si94–N263": 1.84, "Si114–N263": 1.83}, "largest_move_of_a_host_atom_angstrom": {"within 5 Å": 0.42, "beyond": 0.29}, "hirshfeld_spins": {"Si111": 0.57}, "hyperfine_couplings_MHz": [{"atom": "Si111", "isotope": "Si-29", "isotropic": -224.6, "principal_values": [-373.6, -151.0, -149.2]}, {"atom": "Si112", "isotope": "Si-29", "isotropic": -42.7, "principal_values": [-51.4, -39.0, -37.7]}, {"atom": "N263", "isotope": "N-14", "isotropic": 19.8, "principal_values": [17.6, 17.6, 24.0]}, {"atom": "Si101", "isotope": "Si-29", "isotropic": 13.7, "principal_values": [12.0, 13.6, 15.5]}], "included_correction_for_periodic_images_eV": 0.0}], "passivated_in_HSE06": [{"charge": "0", "net_spin_moment_mu_B": 0, "atoms": [{"atom": "N263", "bonds_angstrom": {"Si91": 1.816, "Si114": 1.821, "Si94": 1.826}, "bond_angles_degrees": [116.7, 118.4, 123.0], "iao_charge": -0.97}, {"atom": "H264", "bonds_angstrom": {"Si111": 1.479}, "iao_charge": -0.08}], "new_bonds_angstrom": {"Si91–N263": 1.82, "Si94–N263": 1.83, "Si111–H264": 1.48, "Si114–N263": 1.82}, "largest_move_of_a_host_atom_angstrom": {"within 5 Å": 0.43, "beyond": 0.31}, "included_correction_for_periodic_images_eV": 0.0, "near_atoms_angstrom": {"N263": [0.4, -0.7, -0.72], "H264": [-0.4, 0.7, 0.72], "Si114": [0.8, -1.83, 0.65], "Si91": [-1.23, -0.84, -1.5], "Si94": [1.8, 0.19, -1.48], "Si111": [-0.68, 1.93, 1.48], "O202": [1.93, 0.6, 2.59], "Si125": [2.37, -0.92, 2.23], "Si109": [-3.24, -1.38, -0.21], "Si122": [1.45, 2.16, 2.47], "Si90": [-2.11, 1.0, -2.82], "Si101": [-1.13, 3.58, -0.11], "Si82": [1.35, 2.12, -2.85], "Si130": [-2.64, 1.35, 2.63], "O235": [-0.9, -1.85, 3.47], "Si81": [-0.95, -2.64, -2.99], "Si104": [1.56, -3.81, -0.36], "Si120": [-4.05, 0.44, 1.03], "Si85": [2.69, -1.41, -2.98]}}], "hydrogen's_vibrations_in_r²SCAN": {"charge": "0", "stretches_with_only_that_bond's_atoms_moving_per_cm": [{"bond": "Si111–H264", "length_angstrom": 1.478, "with_H": {"harmonic": 2250, "anharmonic_fundamental": 2175}, "with_D": {"harmonic": 1619, "anharmonic_fundamental": 1580}}], "harmonic_modes_of_its_H_with_all_other_atoms_held_per_cm": [582, 635, 2219], "their_zero_point_energy_eV": {"H": 0.213, "D": 0.151}}, "higher_forms_with_the_passivant": {"charge 0": {"r²SCAN": [{"eV_higher": 0.32, "net_spin_moment_mu_B": 0, "new_bonds_angstrom": {"Si91–N263": 1.83, "Si94–H264": 1.47, "Si111–N263": 1.84, "Si114–N263": 1.83}}, {"eV_higher": 0.58, "net_spin_moment_mu_B": 0, "new_bonds_angstrom": {"Si91–N263": 1.8, "Si94–N263": 1.84, "Si111–H264": 1.47, "Si114–O202": 1.61, "Si114–N263": 1.79, "Si122–Si125": 2.49}, "broken_bonds_angstrom": {"Si114–Si125": 3.22, "Si122–O202": 3.2}}, {"eV_higher": 0.7, "net_spin_moment_mu_B": 0, "new_bonds_angstrom": {"Si90–N263": 1.81, "Si91–Si94": 2.52, "Si91–Si114": 2.44, "Si91–N263": 1.8, "Si109–N263": 1.81, "Si111–H264": 1.5}, "broken_bonds_angstrom": {"Si90–Si91": 3.05, "Si91–Si109": 3.09}}, {"eV_higher": 0.76, "net_spin_moment_mu_B": 0, "new_bonds_angstrom": {"Si91–N263": 1.94, "Si94–N263": 1.97, "Si114–N263": 1.93, "N263–H264": 1.12}}, {"eV_higher": 1.0, "net_spin_moment_mu_B": 0, "new_bonds_angstrom": {"Si91–N263": 1.94, "Si111–N263": 1.98, "Si114–N263": 1.94, "N263–H264": 1.12}}]}}, "run_times": ["r²SCAN relaxation in our DFT code, 33 runs (262 to 263 atoms): 54 to 622 s each on 16 vCPUs (AMD EPYC, AMD EPYC 9755, AMD EPYC 9R45, Intel Xeon, Intel Xeon 6975P-C, Intel Xeon Platinum 8259CL, Intel Xeon Platinum 8375C).", "search of the defect's forms with the learned potential PET-MAD, 6 runs (262 to 263 atoms): 243 to 703 s each on 16 vCPUs (AMD EPYC, Intel Xeon).", "r²SCAN single point with a search for lower states in our DFT code, 4 runs (262 to 263 atoms): 115 to 527 s each on 16 vCPUs (AMD EPYC, AMD EPYC 9755, Intel Xeon 6975P-C).", "r²SCAN rough single points on the proposed forms in our DFT code, 14 runs (262 to 263 atoms): 28 to 316 s each on 16 vCPUs (AMD EPYC, AMD EPYC 9755, Intel Xeon, Intel Xeon 6975P-C, Intel Xeon Platinum 8259CL, Intel Xeon Platinum 8488C).", "r²SCAN relaxation in our DFT code, 55 runs (262 to 263 atoms): 11 to 47 s each on one H100.", "relaxations with a learned potential, and not DFT, 17 runs (262 to 263 atoms): 5 to 23 s each on one shared H100.", "r²SCAN single point with a search for lower states in our DFT code, 5 runs (262 to 263 atoms): 12 to 18 s each on one H100.", "HSE06 relaxation in our DFT code (262 atoms): 19 s on one H200.", "HSE06 single point with a search for lower states in our DFT code (262 atoms): 33 s on one H200.", "HSE06 relaxation in our DFT code, 6 runs (262 to 263 atoms): 15 to 31 s each on one H100.", "HSE06 single point with a search for lower states in our DFT code, 4 runs (262 to 263 atoms): 35 to 39 s each on one H100.", "HISS single point with a search for lower states in our DFT code, 4 runs (262 to 263 atoms): 51 to 55 s each on one H100.", "HISS single point with a search for lower states in our DFT code (262 atoms): 62 s on one H200.", "TASK single point with a search for lower states in our DFT code, 3 runs (262 atoms): 12 to 16 s each on one H100.", "TASK single point with a search for lower states in our DFT code (262 atoms): 135 s on 16 vCPUs (AMD EPYC).", "r²SCAN displacements of hydrogen in our DFT code (263 atoms): 579 s on 16 vCPUs (Intel Xeon 6975P-C).", "HSE06 relaxation in our DFT code, 4 runs (263 atoms): 474 to 1,017 s each on 16 vCPUs (Intel Xeon, Intel Xeon 6975P-C).", "HSE06 single point with a search for lower states in our DFT code, 3 runs (263 atoms): 646 to 756 s each on 32 vCPUs (AMD EPYC, Intel Xeon)."]}